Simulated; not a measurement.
{"material": "P4/mmm FeNi(101) on C2/c Pd₅B₂(201)", "family": "joints between two conductors", "design": {"substrate": "Pd5B2", "film": "FeNi", "fit": 1}, "method": "One abrupt interface between two stoichiometric slabs in vacuum, at 0 K, with the film strained to the substrate. Indices are on the axes of each space group's standard setting. Each crystal was relaxed beforehand in r²SCAN+rVV10 in VASP. The learned potential PET-MAD ranked its faces and endings, and with D3 chose the arrangement, and but for magnetic metals and some other magnets set the film's thinning and inner displacements and each slab's far face, which DFT holds as they are. r²SCAN+rVV10 in our DFT code (PAW, 480 eV, dipole correction) relaxed up to 6 Å on each side of the interface, and the same atoms of each slab alone, for up to three pairs of endings. The values are those of the pair with the highest work of separation less the cost of its two cuts, which is the potential's less what the bare slabs gain in DFT.", "check_against_measurements": {"summary": "The works were compared with published values for 30 pairs. The 6 pairs of solid elements, whose values rest on estimated surface energies, were 0.27 J/m² off (root mean square), but the 24 of a metal on a carbide, nitride or boride, mostly measured as liquid drops and then raised by 28% (the median by which the solid metals' calculated surface energies exceed their liquids' measured surface tensions), were 1.3 J/m² too high on average, and their differences hardly beat predicting none (1.15 against 1.26 J/m²). The work functions of 41 faces, nearly all of elements, were 0.31 eV off, and 0.11 eV too low on average. Works between other compounds, and the distance, are unchecked. About a fifth of the library was added after this comparison: most of its magnets, ordered alloys and semimetals, every crystal of over 24 atoms, and those with Pr, Nd or a noble gas.", "properties": {"work of separation": {"bar": "missed, with an error in a change of 1.18 J/m², against a bar of 0.45 and 1.44 for predicting no change", "least_change_taken_as_resolved": "1.45 J/m²"}, "contact potential": {"bar": "missed, with an error in a change of 0.41 eV, against a bar of 0.30 and 0.82 for predicting no change", "least_change_taken_as_resolved": "0.45 eV"}}}, "warnings": ["r²SCAN often makes a magnetic metal's moments too large, as it may FeNi's.", "Nothing tests how far the two crystals would react in time, or whether this interface could be grown. Other faces, endings or oxygen contents can give very different values."], "substrate": {"formula": "Pd5B2", "space_group": "C2/c", "lattice_lengths_A": [12.818, 4.963, 5.477], "face": "(201)", "cells_in_the_ending": 1, "outer_planes_before_relaxing": "Pd, Pd₃B at 0.5 Å, B at 0.8 Å, Pd at 1.1 Å", "on_the_relaxed_bare_face": "each element's outermost atom lies at a depth of 0.0 Å for Pd and 0.5 Å for B", "bare_work_function_eV": 4.87}, "film": {"formula": "FeNi", "space_group": "P4/mmm", "lattice_lengths_A": [2.498, 2.498, 3.536], "face": "(101)", "cells_in_the_ending": 1, "outer_planes_before_relaxing": "FeNi, FeNi at 2.0 Å", "on_the_relaxed_bare_face": "each element's outermost atom lies at a depth of 0.0 Å for Fe and 0.1 Å for Ni", "note": "The lattice lengths are the unstrained crystal's, and the bare levels the strained film's.", "bare_work_function_eV": 4.93}, "fit": "4 cells of FeNi(101) on 1 of Pd₅B₂(201), with [010] along [010], in 44.3 Å² and 90 atoms; the film is strained by +3.2% and −0.7% in the plane and −1.4% along its normal", "values": {"work_of_separation_J_per_m2": 3.65, "shortest_distance_across_A": 1.99, "contact_potential_eV": 0.06}, "standard_errors": {}, "definitions": {"work_of_separation_J_per_m2": "The energy to part the interface into two relaxed slabs, with the film still strained.", "shortest_distance_across_A": "The shortest distance between an atom of the substrate and one of the film.", "contact_potential_eV": "The film's work function less the substrate's, on the bare faces that join."}, "search": ["the learned potential PET-MAD, with D3's dispersion, relaxed 48 placings of 3 pairs of endings, and has a work of separation of 4.16 J/m² for this one", "Pd₅B₂ ends, before relaxing and in one cell of its face, in Pd, Pd₃B at 0.5 Å, B at 0.8 Å, Pd at 1.1 Å", "FeNi ends, before relaxing and in one cell of its face, in FeNi, FeNi at 2.0 Å", "FeNi's (101) is (111) on the fcc-like axes that are often used for it", "the potential has no spin, and was given Cr in place of Fe", "in the search, magnetic FeNi kept its bulk's structure throughout"], "other_endings": ["in the same DFT with Pd₅B₂ ending in Pd₃B, B at 0.4 Å, Pd at 0.8 Å, Pd at 1.6 Å, which ranks 0.14 J/m² behind: contact potential +0.11 eV and work of separation 3.60 J/m², with a bare work function of 4.81 eV for Pd₅B₂ and Ni–B nearest across (its joined cell's furthest atom, of Pd, moved 1.07 Å)", "in the same DFT with Pd₅B₂ ending in Pd, Pd at 0.9 Å, Pd₃B at 1.4 Å, B at 1.6 Å, which ranks 0.24 J/m² behind: contact potential +0.25 eV and work of separation 3.50 J/m², with a bare work function of 4.67 eV for Pd₅B₂ and Ni–B nearest across (its joined cell's furthest atom, of B, moved 1.25 Å; less sure, for a rearranged joined cell)"], "bonding": "shortest distance across 1.99 Å (Ni–B, the film's atom first); contacts within 1.17 times their covalent radii and 0.7 Å of both atoms' shortest: Ni–B 2.3 per nm² at 1.99 Å, Fe–B 6.8 per nm² at 2.38–2.45 Å, Ni–Pd 18.0 per nm² at 2.43–3.02 Å, Fe–Pd 18.0 per nm² at 2.45–3.04 Å", "magnetism": ["bulk FeNi is ferromagnetic, with 2.9 µB on Fe and 0.7 µB on Ni and 3.5 µB for each formula unit, which came lowest from 10 collinear starts in VASP's r²SCAN before it was relaxed, by 135 meV for each magnetic atom; longer and non-collinear orders weren't tried, and the real crystal's may differ", "in our DFT code's spheres, which differ from VASP's, its magnetic atoms nearest the interface have 3.0 to 3.1 µB on Fe and 0.6 to 0.8 µB on Ni, against 3.1 µB on Fe and 0.8 µB on Ni at the bare face; inside the slab they have 2.9 µB on Fe and 0.7 to 0.8 µB on Ni", "with spins started as in the bulk, the joined cell has 85.8 µB, and its parts 86.2"], "moments_of_the_structures_atoms_bohr_magnetons": [-0.0, 0.0, 0.0, 0.0, -0.0, -0.0, -0.0, -0.0, 0.0, 0.0, -0.0, -0.0, 0.0, -0.0, 0.0, 0.0, -0.0, -0.0, -0.0, 0.0, -0.01, -0.0, 0.0, -0.0, -0.0, -0.0, -0.0, -0.01, -0.0, -0.0, 0.01, -0.0, -0.0, -0.01, -0.0, 0.06, -0.06, 0.1, 0.06, 0.04, -0.05, 0.16, 3.11, 0.79, 2.96, 0.78, 2.92, 0.75, 2.94, 0.77, 2.97, 0.75, 3.04, 0.79, 3.11, 0.78, 2.96, 0.78, 2.92, 0.75, 2.94, 0.76, 2.97, 0.78, 3.04, 0.79, 3.11, 0.79, 2.96, 0.78, 2.93, 0.74, 2.94, 0.77, 2.94, 0.79, 2.98, 0.75, 3.11, 0.79, 2.95, 0.78, 2.93, 0.74, 2.93, 0.75, 2.97, 0.78, 3.07, 0.59], "structure": {"cell_A": [[4.963, 0.0, 0.0], [-2.481, 8.933, 0.0], [0.0, 0.0, 35.84]], "symbols": "Pd B Pd Pd Pd B Pd Pd B Pd Pd Pd B Pd Pd B Pd Pd Pd B Pd Pd B Pd Pd Pd B Pd Pd B Pd Pd Pd B Pd Pd B Pd Pd Pd B Pd Fe Ni Fe Ni Fe Ni Fe Ni Fe Ni Fe Ni Fe Ni Fe Ni Fe Ni Fe Ni Fe Ni Fe Ni Fe Ni Fe Ni Fe Ni Fe Ni Fe Ni Fe Ni Fe Ni Fe Ni Fe Ni Fe Ni Fe Ni Fe Ni", "substrate_atoms": 42, "positions_from_the_learned_potential_A": [[-0.51, 3.9, 6.73], [1.39, 0.02, 7.32], [1.97, 5.43, 7.03], [2.73, 1.62, 7.16], [-0.55, 6.9, 7.12], [1.35, 3.49, 7.45], [1.94, 8.3, 7.46], [0.38, 1.81, 8.38], [1.02, 6.7, 8.53], [2.75, 3.6, 9.03], [-0.24, 8.62, 9.17], [0.26, 4.86, 9.12], [3.45, 1.61, 9.27], [2.86, 6.46, 9.6], [4.56, 0.11, 10.48], [-1.02, 4.97, 10.82], [2.15, 1.66, 10.98], [0.36, 6.72, 11.04], [-0.34, 2.92, 11.02], [-0.99, 8.56, 11.26], [2.02, 4.5, 11.56], [2.93, 7.07, 12.4], [0.97, 3.03, 12.81], [0.34, 8.69, 12.91], [-0.39, 4.75, 12.94], [0.33, 1.04, 13.04], [0.99, 6.68, 13.16], [2.91, 2.6, 13.57], [1.96, 5.1, 14.3], [3.97, 1.09, 14.77], [-0.41, 6.69, 14.73], [0.27, 2.94, 15.02], [2.14, 8.01, 14.93], [-1.11, 4.67, 15.14], [2.04, 0.71, 15.41], [2.83, 3.22, 16.66], [-1.85, 7.9, 17.41], [0.28, 4.91, 16.84], [4.68, 1.01, 16.88], [2.72, 6.0, 16.7], [0.82, 2.91, 17.36], [0.35, 7.74, 17.02], [-0.7, 5.69, 29.11], [0.54, 7.93, 29.11], [-0.7, 7.18, 27.1], [0.54, 4.95, 27.1], [-0.7, 8.67, 25.09], [0.54, 6.44, 25.09], [-0.7, 5.69, 23.08], [0.54, 7.92, 23.08], [-0.7, 7.18, 21.07], [0.54, 4.94, 21.07], [-0.7, 8.66, 19.05], [0.54, 6.43, 19.05], [1.78, 1.23, 29.11], [3.02, 3.46, 29.11], [1.78, 2.71, 27.1], [3.02, 0.48, 27.1], [1.78, 4.2, 25.09], [3.02, 1.97, 25.09], [1.78, 1.22, 23.08], [3.02, 3.46, 23.08], [1.78, 2.71, 21.07], [3.02, 0.48, 21.07], [1.78, 4.2, 19.05], [3.02, 1.96, 19.05], [1.78, 5.69, 29.11], [-1.94, 7.93, 29.11], [1.78, 7.18, 27.1], [3.02, 4.95, 27.1], [1.78, 8.67, 25.09], [3.02, 6.44, 25.09], [1.78, 5.69, 23.08], [-1.94, 7.92, 23.08], [1.78, 7.18, 21.07], [3.02, 4.94, 21.07], [1.78, 8.66, 19.05], [3.02, 6.43, 19.05], [4.26, 1.23, 29.11], [0.54, 3.46, 29.11], [-0.7, 2.71, 27.1], [0.54, 0.48, 27.1], [-0.7, 4.2, 25.09], [0.54, 1.97, 25.09], [4.26, 1.22, 23.08], [0.54, 3.46, 23.08], [-0.7, 2.71, 21.07], [0.54, 0.48, 21.07], [-0.7, 4.2, 19.05], [0.54, 1.96, 19.05]], "relaxed_positions_A": [[-0.51, 3.9, 6.73], [1.39, 0.02, 7.32], [1.97, 5.43, 7.03], [2.73, 1.62, 7.16], [-0.55, 6.9, 7.12], [1.35, 3.49, 7.45], [1.94, 8.3, 7.46], [0.38, 1.81, 8.38], [1.02, 6.7, 8.53], [2.75, 3.6, 9.03], [-0.24, 8.62, 9.17], [0.26, 4.86, 9.12], [3.45, 1.61, 9.27], [2.86, 6.46, 9.6], [4.56, 0.11, 10.48], [-1.02, 4.97, 10.82], [2.15, 1.66, 10.98], [0.36, 6.72, 11.04], [-0.34, 2.92, 11.02], [-0.99, 8.56, 11.26], [2.02, 4.5, 11.56], [2.93, 7.07, 12.4], [0.99, 3.0, 12.75], [0.4, 8.69, 12.91], [-0.37, 4.76, 12.95], [0.38, 1.01, 13.04], [1.0, 6.64, 13.13], [2.92, 2.58, 13.53], [1.99, 5.11, 14.33], [3.97, 1.08, 14.72], [-0.37, 6.72, 14.73], [0.31, 2.91, 14.96], [2.2, 8.02, 14.97], [-1.07, 4.73, 15.14], [2.06, 0.69, 15.45], [2.91, 3.2, 16.54], [-1.66, 8.06, 17.01], [0.4, 4.88, 16.74], [4.68, 1.04, 16.88], [2.82, 6.01, 16.79], [0.91, 2.85, 17.18], [0.44, 7.65, 17.07], [-0.42, 5.69, 29.08], [0.82, 7.92, 29.08], [-0.42, 7.17, 27.07], [0.82, 4.94, 27.07], [-0.42, 8.66, 25.05], [0.82, 6.43, 25.05], [-0.42, 5.64, 23.02], [0.84, 7.89, 23.04], [-0.35, 7.16, 21.03], [0.83, 4.87, 21.0], [-0.55, 8.84, 18.97], [0.93, 6.31, 19.06], [2.06, 1.22, 29.08], [3.3, 3.45, 29.08], [2.06, 2.71, 27.07], [3.3, 0.47, 27.07], [2.06, 4.19, 25.05], [3.3, 1.96, 25.05], [2.06, 1.18, 23.03], [3.3, 3.42, 23.02], [2.06, 2.68, 20.99], [3.29, 0.45, 21.0], [2.05, 4.19, 18.86], [3.29, 1.97, 18.98], [2.06, 5.69, 29.08], [-1.66, 7.92, 29.08], [2.06, 7.17, 27.07], [3.3, 4.94, 27.07], [2.06, 8.66, 25.05], [3.3, 6.43, 25.05], [2.06, 5.64, 23.04], [-1.65, 7.89, 23.03], [2.11, 7.12, 21.05], [3.31, 4.91, 20.98], [1.99, 8.6, 19.01], [3.44, 6.53, 19.08], [4.54, 1.22, 29.08], [0.82, 3.45, 29.08], [-0.42, 2.71, 27.07], [0.82, 0.47, 27.07], [-0.42, 4.19, 25.05], [0.82, 1.96, 25.05], [4.54, 1.18, 23.04], [0.82, 3.41, 23.03], [-0.43, 2.67, 21.03], [0.8, 0.45, 21.01], [-0.49, 4.2, 18.95], [0.79, 2.03, 18.98]], "largest_force_eV_per_A": 0.078}, "run_times": ["structure search with the learned potential PET-MAD and D3 (90 atoms): 209 s on 16 vCPUs (AMD EPYC).", "r²SCAN+rVV10 relaxation of a slab in our DFT code, 8 runs (42 to 90 atoms): 80 to 3,559 s each on 16 vCPUs (Intel Xeon).", "r²SCAN+rVV10 single point of a slab in our DFT code, 3 runs (90 atoms): 232 to 485 s each on 60 vCPUs (AMD EPYC).", "r²SCAN+rVV10 single point of a slab in our DFT code, 4 runs (42 to 48 atoms): 52 to 251 s each on 16 vCPUs (Intel Xeon)."]}